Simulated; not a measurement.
{"step": "Al(CH3)Cl* → Al(CH3)* + Cl*", "face": "Ni(111)", "about": "Part of a network of reactions for the thermal atomic layer deposition of Ni on itself. The slab was cut from the crystal at rev-vdW-DF2's lattice (a = 3.497 Å), and is 6.1 Å thick, with its lowest 50% of atoms held. It's a magnet in rev-vdW-DF2, with up to 0.7 μB on an atom, and the learned potentials that proposed its structures take no spin. In rev-vdW-DF2's tests of this slab with Cl, CO and an adatom, a finer k-mesh than the energies' moved an energy of adsorption by up to 0.01 eV (0.8%), a wider cell (where the site was the same) by 0.007 eV (0.4%), and more held layers by 0.01 eV (0.6%), where the percentages are of those energies' mean size. r²SCAN+rVV10 makes the clean slab a stronger magnet than rev-vdW-DF2 does (0.81 μB an atom against 0.65), and can stand apart on it: counted from CH₄ and H₂, it puts a C atom 0.48 eV higher, against at most 0.13 on the pure metals without spin.", "method": "Plane-wave PAW DFT in our DFT code. rev-vdW-DF2 made the structures and vibrations, from starts that learned potentials proposed, and r²SCAN+rVV10, optB88-vdW and RPBE are single points on those structures. optB88-vdW is close kin to rev-vdW-DF2, so their agreement shows little, and RPBE has no dispersion, so it binds large fragments too weakly. A star marks what is adsorbed. Each fragment is alone in its cell on a clean face, where a film that grows is crowded and rough. Energies are electronic, with no zero-point energy unless they say so. The slab is Ni64, with its lowest 32 atoms held, in a cell of 0.85 nm² by 22.5 Å, with a dipole correction. Its k-mesh is 2×2 shifted for structures and 3×3 shifted for energies, which are extrapolated from a Gaussian smearing of 0.2 eV. Each energy had a search for lower electronic states. rev-vdW-DF2's also tested for a magnet, and the other methods have spin only where it found one. Wavenumbers are with the slab held still, so by the reduced mass the stretch of a bond to one of its atoms is too low, by up to about half where that atom is much the lighter. Reactants and products are each at their lowest found, and apart, from runs that aren't among those timed here. Atoms count as bonded within 1.22 times the sum of their covalent radii plus 0.1 Å, and hollows of different stacking aren't told apart.", "search": "The learned potential PET-MAD began 18 scans and 40 guesses with the bonds half made, and refined the lowest, which it also tried at 24 other places. Another learned potential climbed from 32 copies of the lowest tops. DFT tried 3 of the lowest paths, and a lower one may exist. Moves between sites and conformers are taken to be faster than the step. One calculator jumped between all these structures, which is the likely cause of any warning on its trajectory's energy.", "known_errors": ["Against 15 barriers of small molecules on Ru, Rh, Ir and NiAl, derived from measurements (three are those of functionals that match molecular beams, one of them RPBE), the mean absolute error was 0.41 eV (46% of the mean size) in rev-vdW-DF2, 0.50 (55%) in r²SCAN+rVV10, 0.35 (39%) in optB88-vdW and 0.16 (18%) in RPBE. On average rev-vdW-DF2 put the 7 from the gas 0.56 eV (77%) too low, the 5 splittings on the surface 0.29 eV (31%) too low and the 3 recombinations 0.28 eV (22%) too high. In rev-vdW-DF2, 29 differences between them of over 0.2 eV (0.87 on average) were 58% off, and 86% had the right sign. So rev-vdW-DF2 missed our pass mark (0.2 eV and 25%, with differences under 50% off and 85% right in sign). RPBE met it. Trends between faces are barely tested. No measured case had a halogen, a precursor or a large ligand, or was on Mo or a silicide.", "In all 26 whole reactions that were checked against tabulated enthalpies (of metal halides, carbonyls and RuO₄), all four methods put the way from the gaseous precursor to the film too far uphill, by a mean 1.6 to 1.9 eV a molecule (47% to 57% of the mean size). Their spread doesn't show this error, and how it's shared among the steps is unknown.", "A random 162 steps were searched again on PET-MAD alone, about three times as hard and from another seed. In rev-vdW-DF2 its top was over 0.1 eV lower (about 14% of a typical barrier) in 24, and that much higher in 11. Only 10 of the lower ones were converged saddles that lead to the products, and those were at most 0.5 eV lower.", "As a test of the program alone, VASP made r²SCAN+rVV10 single points on the same structures for 1099 steps of smaller fragments without spin. Its barriers differed from our DFT code's by a mean 0.004 eV (0.6% of their mean size), and by at most 0.03."], "outcome": "The top is a saddle that was converged on DFT's forces, with a negative curvature along its mode. DFT relaxations from its two sides gave the structures before and after it. Those could stop at 0.05 eV/Å, so either may be a shelf and no true minimum. The saddle's mode hardly changes the reacting Al–Cl distance, so it's mainly another motion, such as a turn, a slide or an approach to the slab.", "top_above_the_reactants_eV": {"rev-vdW-DF2": 0.07, "r²SCAN+rVV10": 0.05, "optB88-vdW": 0.1, "RPBE": 0.12, "range": "0.07 eV, of values near zero (0.05 eV without RPBE)"}, "reaction_energy_eV": {"rev-vdW-DF2": -0.22, "r²SCAN+rVV10": -0.28, "optB88-vdW": -0.15, "RPBE": -0.08, "range": "0.20 eV, 110% of their mean size (0.13 eV without RPBE)", "signs": "agree"}, "rates": {"about": "By transition-state theory, at kT/h over the highest in free energy of the top and the two sides, with no tunnelling, diffusion or count of equivalent paths. Where two fragments meet, a constant is per site, and is to be multiplied by both coverages. The adsorbate's atoms vibrate harmonically on a rigid slab, with imaginary modes and those under 50 cm⁻¹ raised to that, which understates the entropy of what is loosely bound.", "°C": [200, 300, 400], "forward": {"rev-vdW-DF2_zero_point_change_to_the_top_eV": -0.01, "rev-vdW-DF2_prefactor_over_the_top_at_300_°C_per_s": "1.9e+12", "log10_rate_constant_per_s": {"rev-vdW-DF2": [11.6, 11.7, 11.8], "r²SCAN+rVV10": [11.8, 11.9, 12.0], "optB88-vdW": [11.3, 11.5, 11.6], "RPBE": [11.1, 11.3, 11.4], "range": [0.7, 0.6, 0.6], "range_without_RPBE": [0.5, 0.4, 0.4]}}, "backward": {"rev-vdW-DF2_zero_point_change_to_the_top_eV": -0.01, "rev-vdW-DF2_prefactor_over_the_top_at_300_°C_per_s": "3.6e+12", "log10_rate_constant_per_s": {"rev-vdW-DF2": [9.5, 10.1, 10.4], "r²SCAN+rVV10": [9.1, 9.7, 10.1], "optB88-vdW": [10.0, 10.5, 10.8], "RPBE": [10.5, 10.9, 11.1], "range": [1.4, 1.2, 1.0], "range_without_RPBE": [0.9, 0.8, 0.7]}}}, "in_rev-vdW-DF2": {"apart": {"Al(CH3)Cl*": "Al to 4 Ni; Cl to 1 Ni", "Al(CH3)*": "Al to 3 Ni", "Cl*": "Cl to 3 Ni"}, "along_the_path": {"before": {"eV_against_the_top_on_the_structures_mesh": -0.07, "parting_Al1–Cl6_Å": 2.29, "bonded": "Al to 4 Ni; Cl to 1 Ni"}, "top": {"eV_against_the_top_on_the_structures_mesh": 0.0, "parting_Al1–Cl6_Å": 2.37, "bonded": "Al to 4 Ni; Cl to 1 Ni"}, "after": {"eV_against_the_top_on_the_structures_mesh": -0.25, "parting_Al1–Cl6_Å": 3.91, "bonded": "Al to 3 Ni; Cl to 3 Ni"}}, "at_the_top": {"bonds_to_the_slab_Å": {"Al1–Ni(s)": [2.36, 2.36, 2.83, 2.85], "Cl6–Ni(s)": [2.35]}, "own_bonds_Å": {"Al1–C2": 1.95, "C2–H3": 1.1, "C2–H4": 1.1, "C2–H5": 1.1, "Al1–Cl6": 2.37}, "bader_charge_e": 0.64, "bader_charges_e": {"Al1": 1.97, "C2": -0.72, "H3": 0.02, "H4": 0.02, "H5": 0.02, "Cl6": -0.66}, "work_function_eV": {"clean": 5.33, "with_it": 4.99}, "d_band_centre_of_the_bonded_atoms_when_clean_eV": -1.46, "moment_of_the_cell_μB": {"clean": 41.45, "with_it": 40.73}, "largest_move_of_a_slab_atom_Å": 0.1, "wavenumbers_cm-1": "38i 28 67 81 102 137 147 239 262 625 640 664 1159 1390 1395 2938 3016 3029", "structure_Å": "Al1 0.00 0.00 1.95; C2 -0.49 -0.57 3.76; H3 -1.06 0.22 4.26; H4 -1.10 -1.49 3.72; H5 0.41 -0.78 4.35; Cl6 1.44 1.86 2.25; Ni(s) 1.89 1.02 0.10; Ni(s) -1.80 -1.11 0.04; Ni(s) -0.64 1.03 -0.07; Ni(s) 0.66 -1.14 -0.01"}}, "run_times": ["a search for a fragment's poses with the learned potential PET-MAD (70 atoms): 468 s on 16 vCPUs (Intel Xeon).", "a search for a step's saddles with the learned potential PET-MAD (70 atoms): 1,024 s on 16 vCPUs (AMD EPYC).", "rev-vdW-DF2 search for a saddle and its ends in our DFT code, with the learned potential PET-MAD choosing the steps, 2 runs (70 atoms): 616 to 3,596 s each on 16 vCPUs (Intel Xeon).", "rev-vdW-DF2 relaxation of a slab in our DFT code (64 atoms): 78 s on 16 vCPUs (AMD EPYC).", "rev-vdW-DF2 single point on a slab in our DFT code, with a search for lower electronic states, 3 runs (64 to 70 atoms): 145 to 176 s each on 16 vCPUs (AMD EPYC, Intel Xeon).", "r²SCAN+rVV10 single point on a slab in our DFT code, with a search for lower electronic states, 2 runs (64 to 70 atoms): 550 to 1,502 s each on 16 vCPUs (Intel Xeon).", "optB88-vdW single point on a slab in our DFT code, with a search for lower electronic states, 2 runs (64 to 70 atoms): 158 to 234 s each on 16 vCPUs (AMD EPYC, Intel Xeon).", "RPBE single point on a slab in our DFT code, with a search for lower electronic states, 2 runs (64 to 70 atoms): 139 to 316 s each on 16 vCPUs (AMD EPYC, Intel Xeon).", "searches for saddles and their ends with a learned potential, and not DFT (70 atoms): 22 s on one shared H100.", "rev-vdW-DF2 force constants of an adsorbate by finite differences in our DFT code (70 atoms): 713 s on 16 vCPUs (AMD EPYC)."]}